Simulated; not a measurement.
{"formula": "Ca2Cu15Ag2", "space_group": "R-3m", "property": "electric field gradients and quadrupole couplings", "method": {"name": "r²SCAN", "program": "dft", "known_error": "In our tests on 74 crystals, 83 quadrupole couplings of various elements lay typically 10% from the measured ones, and within 25% four times in five, though small ones can be far off."}, "notes": ["The gradients are for atoms at rest. Vzz is the tensor's principal value of largest size. A coupling is the size of eQVzz/h, for the isotope's tabulated quadrupole moment Q (Stone, IAEA, INDC(NDS)-0833, 2021). A site's number counts its element's sites in the structure's order."], "caution": "Some of these results are doubtful; see the notes after them.", "structure": {"cell": {"a": 8.646, "c": 12.411}, "sites": [["Ca", "6c", 0, 0, 0.347], ["Cu", "9d", 0.5, 0, 0.5], ["Cu", "18f", 0.3009, 0, 0], ["Cu", "18h", 0.1656, 0.8344, 0.489], ["Ag", "6c", 0, 0, 0.1051]], "relaxed_in": "r²SCAN", "starting_structure": "a calculated one from the Alexandria database"}, "values": {"sites": {"Ca": {"Vzz_1e21_V_per_m2": 1.02, "asymmetry": 0.0, "isotope": "43Ca", "quadrupole_coupling_size_MHz": 1.01, "highest_NQR_line_MHz": 0.216}, "Cu1": {"Vzz_1e21_V_per_m2": 2.79, "asymmetry": 0.89, "Vzz_axis": "at 62° to its shortest bond (to Cu)", "isotope": "63Cu", "quadrupole_coupling_size_MHz": 14.8, "highest_NQR_line_MHz": 8.34}, "Cu2": {"Vzz_1e21_V_per_m2": -3.44, "asymmetry": 0.18, "Vzz_axis": "along c", "isotope": "63Cu", "quadrupole_coupling_size_MHz": 18.3, "highest_NQR_line_MHz": 9.19}, "Cu3": {"Vzz_1e21_V_per_m2": -4.24, "asymmetry": 0.49, "Vzz_axis": "at right angles to c", "isotope": "63Cu", "quadrupole_coupling_size_MHz": 22.5, "highest_NQR_line_MHz": 11.7}, "Ag": {"Vzz_1e21_V_per_m2": 6.35, "asymmetry": 0.0}}}, "ground_state": {"method": "r²SCAN", "program": "dft", "energy_above_hull_meV_per_atom": 33, "magnetic_order": "none"}, "notes_on_the_results": {"notes": ["At Cu1, a coarser mesh of k-points changes the gradient by 7%.", "By Löwdin's projections, Cu1's d orbitals hold 9.80 electrons, and dxy + dx²−y² − (dxz + dyz)/2 − dz² is −0.01, with z along the axis of Vzz; Cu2's d orbitals hold 9.81 electrons, and dxy + dx²−y² − (dxz + dyz)/2 − dz² is +0.02, with z along the axis of Vzz; Cu3's d orbitals hold 9.79 electrons, and dxy + dx²−y² − (dxz + dyz)/2 − dz² is +0.02, with z along the axis of Vzz. These counts move charge from anions to cations, so they compare only between sites with like neighbours, and to about 0.03 electron. A positive imbalance makes Vzz more positive, but uneven p orbitals, which aren't counted, often outweigh it.", "At Ca and Ag, a coarser mesh of k-points may change the gradient by up to a quarter, or by 0.04 × 10²¹ V/m² where it is small.", "Where the asymmetry is near 1, Vzz's sign and axis say little."]}, "run_times": {"this_property": ["r²SCAN single point with electric field gradients, 2 runs (19 atoms): 37 s (400 k-points) and 45 s (864 k-points) on 16 vCPUs (Intel Xeon).", "r²SCAN single point (19 atoms, 400 k-points): 28 s on 16 vCPUs (Intel Xeon).", "Together these used 29 vCPU-minutes."]}}